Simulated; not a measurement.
{"formula": "Hf3ZrO8", "space_group": "P1", "property": "thermal expansion", "method": {"name": "the quasi-harmonic approximation to first order (Grüneisen's relation), by finite displacements in r²SCAN", "program": "The DFT code for the forces and stresses, with our own scripts for the phonons and their sums", "known_error": "In our test of r²SCAN on 31 insulators without moments, mostly simple and all bonded in three dimensions, the mean coefficient near 300 K was typically 9% from the measured one, and nine in ten were within 20%, while the seven whose axes were compared, all uniaxial, were typically 1 × 10⁻⁶/K off along an axis and 4 at worst, which a crystal that expands more may exceed."}, "notes": ["The phonons are frozen waves at 8 special wavevectors, in supercells of up to 48 atoms, with the crystal pulled and pushed by up to 0.8%.", "The modes and the stiffness are kept as at 0 K, so above 300 K a real crystal's coefficient usually rises further than these do.", "The full quasi-harmonic approximation, which lets the crystal soften as it swells and here, as a simplification, takes each frequency as a straight line in the strain, tends to overshoot in insulators.", "The listed modes are at the volume of 0 K, and their Grüneisen parameters are for pressure from all sides. A single mode's is less sure than a group's, above all at a low frequency.", "Left out are defects, melting and other changes of phase, and any anharmonicity beyond the modes' shift with strain.", "A mean coefficient is over the directions, and at one temperature unless a range is named. The bulk moduli are Reuss's bound. Those at 0 and 300 K are the static lattice's at those temperatures' volumes, so they have only the softening that comes from swelling. The modes are grouped by frequency, and their Grüneisen parameters are weighted by heat capacity. Those, the thermal pressures and any compliances are at the volume of 0 K with zero-point motion, and the mean coefficient is the thermal pressure over three times the modulus there.", "Wavevectors q are in the reciprocal axes of the conventional cell.", "The values leave out spin–orbit coupling.", "The remaining notes are on the crystal's structure and ground state.", "The gap in r²SCAN is typically 20 to 30% too narrow, by our tests."], "caution": "Some of these results are doubtful; see the notes after them.", "values": {"mean_linear_expansion_at_300_K_1e-6_per_K": 6.8, "expansion_by_axis_at_300_K_1e-6_per_K": {"a": 5.7, "b": 6.8, "c": 8.0}, "principal_expansions_at_300_K_1e-6_per_K": [5.6, 6.8, 8.0], "mean_linear_expansion_by_temperature_1e-6_per_K": {"100 K": null, "200 K": 5.4, "300 K": 6.8, "400 K": 7.5, "500 K": 7.9, "700 K": 8.2, "1000 K": 8.4, "1300 K": 8.5}, "mean_linear_expansion_from_300_to_1000_K_1e-6_per_K": 8.0, "fully_quasi_harmonic_expansion_at_300_K_1e-6_per_K": 7.1, "mean_gruneisen_parameter_at_300_K": 1.55, "mean_frequency_by_third_of_the_modes_cm-1": {"lowest": 155, "middle": 353, "highest": 590}, "gruneisen_parameter_by_third_of_the_modes": {"lowest": 1.6, "middle": 1.7, "highest": 1.2}, "part_of_mean_expansion_by_third_of_the_modes_1e-6_per_K": {"lowest": 3.0, "middle": 2.5, "highest": 1.3}, "thermal_pressure_at_300_K_MPa_per_K": 4.3, "zero_point_swelling_percent_of_volume": 0.63, "volume_at_300_K_Å3_per_atom": 11.3, "density_at_300_K_g_per_cm3": 9.24, "static_bulk_modulus_GPa": 219, "bulk_modulus_at_0_K_GPa": 212, "bulk_modulus_at_300_K_GPa": 207, "heat_capacity_at_constant_pressure_at_300_K_J_per_K_mol_atoms": 19.1, "specific_heat_at_300_K_J_per_g_K": 0.304, "calculated_wavevectors": [{"at": "q = (0, 1/4, 0)", "percent_of_zone": 12.5, "modes_as_cm-1_and_gruneisen_parameter": [[49, 3.1], [50, 1.3], [102, 0.9], [118, 2.2], [122, 1.9], [137, 1.9], [151, 1.4], [156, 2.3], [181, 1.59], [198, 1.8], [230, 2.35], [244, 2.19], [257, 1.61], [270, 1.11], [279, 1.54], [291, 1.33], [309, 1.95], [323, 2.04], [346, 2.33], [371, 2.25], [389, 2.22], [404, 1.46], [405, 1.22], [419, 1.17], [469, 1.52], [484, 0.99], [519, 0.81], [554, 1.44], [562, 1.21], [585, 1.35], [614, 1.6], [622, 1.17], [675, 0.73], [686, 0.88], [693, 1.16], [727, 0.98]]}, {"at": "q = (0, 1/4, −1/2)", "percent_of_zone": 12.5, "modes_as_cm-1_and_gruneisen_parameter": [[93, 2.6], [95, 2.5], [116, 1.7], [122, 1.6], [135, 1.7], [138, 1.9], [173, 1.95], [177, 1.52], [183, 1.6], [202, 1.61], [216, 1.08], [225, 1.59], [250, 1.52], [266, 1.73], [293, 1.57], [300, 1.47], [355, 2.39], [359, 2.39], [378, 1.32], [381, 1.2], [419, 1.09], [424, 1.2], [432, 1.05], [434, 0.99], [463, 1.39], [466, 1.37], [497, 1.5], [500, 1.51], [570, 1.08], [574, 1.08], [603, 1.51], [607, 1.51], [679, 1.05], [684, 1.03], [710, 1.12], [713, 1.14]]}, {"at": "q = (1/4, 1/4, 0)", "percent_of_zone": 12.5, "modes_as_cm-1_and_gruneisen_parameter": [[72, 1.3], [76, 2.3], [116, 2.0], [120, 1.7], [128, 2.1], [135, 1.6], [152, 1.7], [159, 1.8], [193, 1.1], [202, 1.46], [236, 1.48], [243, 1.54], [262, 1.29], [267, 2.05], [278, 1.75], [286, 1.18], [313, 2.35], [341, 2.19], [353, 1.53], [378, 2.39], [384, 2.18], [392, 1.89], [403, 1.37], [455, 1.26], [470, 1.36], [497, 1.04], [511, 0.82], [545, 1.3], [553, 1.08], [571, 1.28], [580, 1.63], [613, 1.17], [662, 0.76], [680, 1.05], [713, 1.16], [753, 1.07]]}, {"at": "q = (1/4, 1/4, −1/2)", "percent_of_zone": 12.5, "modes_as_cm-1_and_gruneisen_parameter": [[92, 3.0], [104, 1.6], [112, 1.3], [120, 1.0], [128, 1.6], [134, 1.5], [157, 1.5], [172, 1.61], [194, 1.4], [207, 1.47], [224, 1.67], [237, 1.07], [255, 1.68], [268, 1.5], [290, 1.4], [319, 1.45], [353, 2.54], [362, 2.14], [383, 1.85], [391, 1.4], [415, 1.21], [428, 1.03], [442, 1.03], [451, 0.99], [469, 1.37], [473, 1.44], [493, 1.3], [499, 1.45], [542, 1.45], [569, 1.12], [583, 1.4], [602, 1.26], [669, 1.12], [680, 1.02], [715, 1.11], [722, 1.14]]}, {"at": "q = (1/4, −1/4, 0)", "percent_of_zone": 12.5, "modes_as_cm-1_and_gruneisen_parameter": [[73, 1.1], [77, 2.3], [113, 1.5], [117, 1.9], [130, 2.7], [137, 1.7], [151, 1.7], [167, 1.4], [186, 1.41], [199, 1.28], [235, 1.71], [245, 1.81], [258, 1.25], [268, 1.67], [282, 1.46], [289, 1.41], [316, 2.18], [340, 2.09], [352, 1.68], [374, 2.48], [386, 2.15], [390, 1.99], [405, 1.37], [458, 1.23], [466, 1.34], [497, 1.05], [511, 0.81], [545, 1.32], [553, 1.08], [570, 1.29], [581, 1.59], [612, 1.2], [662, 0.77], [682, 1.04], [712, 1.17], [756, 1.07]]}, {"at": "q = (1/4, −1/4, 1/2)", "percent_of_zone": 12.5, "modes_as_cm-1_and_gruneisen_parameter": [[93, 2.7], [101, 1.4], [113, 1.3], [117, 1.4], [125, 1.9], [143, 1.0], [156, 1.5], [171, 1.77], [193, 1.78], [209, 1.22], [226, 0.99], [232, 1.28], [250, 1.92], [274, 1.46], [292, 1.62], [318, 1.38], [351, 2.54], [363, 2.13], [384, 1.77], [391, 1.47], [414, 1.17], [424, 1.03], [444, 1.1], [453, 0.81], [468, 1.37], [474, 1.49], [495, 1.4], [499, 1.4], [539, 1.53], [569, 1.06], [582, 1.34], [601, 1.32], [668, 1.14], [683, 0.99], [717, 1.14], [721, 1.13]]}, {"at": "q = (1/2, −1/4, 0)", "percent_of_zone": 12.5, "modes_as_cm-1_and_gruneisen_parameter": [[87, 0.9], [103, 2.1], [110, 2.3], [119, 2.3], [132, 1.6], [138, 1.9], [167, 2.1], [185, 1.41], [193, 1.03], [212, 0.84], [226, 1.04], [236, 1.22], [257, 1.04], [264, 1.27], [277, 2.13], [284, 2.17], [322, 1.94], [345, 2.15], [366, 1.46], [370, 2.25], [382, 2.43], [394, 1.75], [434, 1.75], [465, 1.77], [484, 0.91], [496, 0.82], [511, 0.81], [528, 1.49], [532, 1.24], [557, 1.18], [565, 1.43], [594, 1.18], [665, 0.82], [687, 1.07], [720, 1.21], [762, 1.11]]}, {"at": "q = (1/2, −1/4, 1/2)", "percent_of_zone": 12.5, "modes_as_cm-1_and_gruneisen_parameter": [[98, 1.1], [101, 1.4], [112, 2.0], [119, 1.4], [123, 1.4], [133, 0.8], [143, 1.6], [157, 1.7], [205, 1.5], [222, 0.57], [231, 1.29], [246, 1.17], [259, 1.6], [270, 1.85], [307, 1.6], [309, 1.68], [370, 2.29], [373, 2.2], [383, 1.44], [386, 1.23], [425, 1.54], [430, 1.45], [454, 1.42], [458, 1.38], [474, 1.08], [476, 1.07], [490, 1.34], [494, 1.37], [538, 1.22], [542, 1.18], [581, 1.28], [583, 1.28], [666, 1.12], [670, 1.06], [723, 1.12], [725, 1.12]]}]}, "structure": {"cell": {"a": 5.041, "b": 5.069, "c": 5.256, "alpha": 90.09, "beta": 90.01, "gamma": 90.15}, "sites": [["Hf", "1a", 0, 0, 0], ["Hf", "1a", 0, 0.5007, 0.4353], ["Hf", "1a", 0.5346, 0.5004, 0.9356], ["Zr", "1a", 0.5329, 0.0008, 0.4989], ["O", "1a", 0.1954, 0.1417, 0.3358], ["O", "1a", 0.2008, 0.6429, 0.1035], ["O", "1a", 0.3369, 0.1406, 0.8374], ["O", "1a", 0.3373, 0.6371, 0.6027], ["O", "1a", 0.7301, 0.2514, 0.1981], ["O", "1a", 0.7312, 0.7498, 0.2353], ["O", "1a", 0.8069, 0.2504, 0.7001], ["O", "1a", 0.8076, 0.7491, 0.7367]], "relaxed_in": "r²SCAN", "starting_structure": "an ordered model of a disordered alloy, made by putting other elements into a structure from the Materials Project or the Crystallography Open Database and relaxing it with the learned potential PET-OMat"}, "ground_state": {"method": "r²SCAN", "program": "dft", "energy_above_hull_meV_per_atom": 20, "magnetic_order": "none"}, "notes_on_the_results": {"notes": ["As a check, a set that samples the zone more coarsely (2 special wavevectors, in supercells of up to 48 atoms) gives a mean coefficient of 6.5 × 10⁻⁶/K and a mean Grüneisen parameter of 1.49. In one direction the two sets' coefficients differ by up to 0.8 × 10⁻⁶/K. Both sets were chosen by the learned potentials PET-OMAD and PET-MAD, which give 6.2 and 7.0 × 10⁻⁶/K for the mean coefficient, on structures that the potentials relaxed and DFT didn't.", "At 100 K these wavevectors give a mean coefficient of 2.8 × 10⁻⁶/K, which may be far off and isn't counted as a result, since they stand poorly for the lowest modes.", "In the coarser set of wavevectors, the Grüneisen parameters of the groups of modes differ by up to 0.12, and their mean frequencies by up to 3%.", "No mode at these wavevectors has a negative Grüneisen parameter.", "In so low a symmetry the expansion's principal directions needn't be the cell's axes. That of the lowest coefficient lies at 15° to a, 75° to b and 87° to c, and that of the highest at 89° to a, 82° to b and 8° to c. At the rate that holds at 300 K, α changes by +0.02°, β changes by +0.01° and γ changes by +0.03° for each 1000 K.", "In DFT the crystal has no imaginary mode at the wavevectors that were calculated for these numbers, near the volume that zero-point motion gives it. It is stable throughout the zone in the learned potentials PET-OMAD, PET-MAD and PET-OMat, on structures that the potentials relaxed and DFT didn't.", "A separate calculation of its harmonic spectrum, by frozen waves, found no imaginary mode at its own wavevectors."]}, "run_times": {"this_property": ["The learned potential PET-OMAD, relaxation, and quasi-harmonic phonons in supercells (12-atom unit cell): 3.6 min on 4 vCPUs (Intel Xeon).", "The learned potential PET-MAD, relaxation, and quasi-harmonic phonons in supercells (12-atom unit cell): 3.8 min on 4 vCPUs (Intel Xeon).", "The learned potential PET-OMat, relaxation, and quasi-harmonic phonons in supercells (12-atom unit cell): 3.8 min on 4 vCPUs (AMD EPYC).", "r²SCAN single point, 124 runs (12 atoms, 168 k-points): 22 to 45 s each on 4 vCPUs (AMD EPYC), summing to 76 min.", "r²SCAN single point, 3456 runs (48 atoms): from 19 s to 92 s (both of those: 24 k-points) on 16 vCPUs (AMD EPYC), summing to 32 h.", "Together these used 515 vCPU-hours."]}}